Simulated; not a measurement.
{"formula": "C18H16AuCl2N2P", "space_group": "P-1", "property": "orbital make-up of the electronic states", "method": {"name": "r²SCAN+rVV10, with Löwdin's projections of the states", "program": "our DFT code", "known_error": "In our tests on 61 crystals, our DFT code and VASP agreed within 0.05 eV on a centre and 1 point on a share nine times in ten, but another choice of orbitals often changes a share by 10 to 60% of itself, and typically moves a centre by 0.1 eV, or by 0.3 for an early metal's d and 0.7 for a metal's p."}, "notes": ["Our DFT code projects the states on free atoms' orbitals, made orthogonal by Löwdin's method, and our own script averages over energy, so counts and shares are approximate.", "A shell's centre is the mean energy of the middle 80% of its filled states, over all its element's atoms, and its marks are the means around their 10% and 90% points. Its count includes its share of the bonds, so a formally empty shell has one too.", "Energies are from the valence-band top, and states are counted down to −12 eV. A shell may have gaps between its marks, so its centre is a mean and needn't be a level. Weight in a distant band can pull a mark far out, and the centre too.", "The shares of the highest filled and the lowest empty state are means over any states that are degenerate with them. Those within 0.3 eV can differ, since a flatter band nearby can outweigh that state.", "The rest of the states lies in shells that aren't named, such as most elements' outer s, or in no orbital, as between the atoms. Most metals' empty p shells aren't projected on, so their neighbours' counts and shares take in part of that weight.", "These states are calculated without spin–orbit coupling, which would split Au 5d.", "The remaining notes are on the crystal's structure and ground state.", "In a crystal of molecules, the gap in r²SCAN+rVV10 was typically 35 to 45% narrower than by G₀W₀ in our tests."], "caution": "Some of these results are doubtful; see the notes after them.", "structure": {"cell": {"a": 8.987, "b": 9.762, "c": 11.22, "alpha": 102.45, "beta": 110.83, "gamma": 96.27}, "sites": [["N", "2i", 0.1137, 0.1934, 0.0458], ["N", "2i", 0.1595, 0.9887, 0.9322], ["H", "2i", 0.0318, 0.7217, 0.5282], ["H", "2i", 0.0059, 0.3587, 0.1012], ["H", "2i", 0.0165, 0.3996, 0.3161], ["H", "2i", 0.0282, 0.1253, 0.0579], ["H", "2i", 0.1172, 0.3948, 0.0061], ["H", "2i", 0.1591, 0.883, 0.4677], ["H", "2i", 0.1648, 1.0068, 0.2986], ["H", "2i", 0.2092, 0.6362, 0.4461], ["H", "2i", 0.1821, 0.1714, 0.6077], ["H", "2i", 0.2117, 0.8054, 0.8369], ["H", "2i", 0.2279, 0.8861, 0.1098], ["H", "2i", 0.2816, 0.6419, 0.088], ["H", "2i", 0.3094, 0.3295, 0.9506], ["H", "2i", 0.4501, 0.2035, 0.8228], ["H", "2i", 0.4483, 0.1875, 0.5848], ["H", "2i", 0.5, 0.3149, 0.4306], ["Au", "2i", 0.4731, 0.5529, 0.7856], ["C", "2i", 0.0844, 0.2846, 0.4626], ["C", "2i", 0.1121, 0.3537, 0.3744], ["C", "2i", 0.1156, 0.3432, 0.0833], ["C", "2i", 0.1827, 0.8286, 0.3832], ["C", "2i", 0.187, 0.8988, 0.2889], ["C", "2i", 0.1893, 0.133, 0.9684], ["C", "2i", 0.2117, 0.69, 0.3715], ["C", "2i", 0.2046, 0.2245, 0.5384], ["C", "2i", 0.2223, 0.8309, 0.1826], ["C", "2i", 0.2356, 0.9216, 0.862], ["C", "2i", 0.2463, 0.6215, 0.2647], ["C", "2i", 0.252, 0.6932, 0.1705], ["C", "2i", 0.2622, 0.3644, 0.3622], ["C", "2i", 0.2921, 0.2141, 0.9279], ["C", "2i", 0.3427, -0.0053, 0.8228], ["C", "2i", 0.3698, 0.1436, 0.8548], ["C", "2i", 0.3541, 0.2347, 0.5267], ["C", "2i", 0.3832, 0.3054, 0.4394], ["P", "2i", 0.2921, 0.4441, 0.2394], ["Cl", "2i", 0.2385, 0.5347, 0.828], ["Cl", "2i", 0.4392, 0.8999, 0.7333]], "relaxed_in": "r²SCAN+rVV10", "starting_structure": "a measured one from the Crystallography Open Database"}, "values": {"filled_shells": {"N 2p": {"electrons_per_atom": 3.7, "centre_eV": -4.89, "lower_mark_eV": -10.0, "upper_mark_eV": -0.7}, "H 1s": {"electrons_per_atom": 0.7, "centre_eV": -6.41, "lower_mark_eV": -10.5, "upper_mark_eV": -3.6}, "Au 5d": {"electrons_per_atom": 9.6, "centre_eV": -2.83, "lower_mark_eV": -4.8, "upper_mark_eV": -1.6}, "C 2p": {"electrons_per_atom": 2.9, "centre_eV": -5.33, "lower_mark_eV": -10.0, "upper_mark_eV": -1.7}, "P 3p": {"electrons_per_atom": 2.7, "centre_eV": -4.92, "lower_mark_eV": -8.7, "upper_mark_eV": -1.9}, "Cl 3p": {"electrons_per_atom": 5.3, "centre_eV": -2.97, "lower_mark_eV": -6.0, "upper_mark_eV": -1.5}}, "shares_within_0.3_eV_of_the_valence_band_top_percent": {"C 2p": 42, "N 2p": 38, "Cl 3p": 9, "P 3p": 4, "H 1s": 2, "Au 5d": 2, "the rest": 3}, "shares_within_0.3_eV_of_the_conduction_band_bottom_percent": {"C 2p": 77, "N 2p": 7, "P 3p": 5, "H 1s": 1, "Au 5d": 1, "the rest": 10}, "shares_of_the_highest_filled_state_percent": {"C 2p": 42, "N 2p": 39, "Cl 3p": 10, "P 3p": 4, "H 1s": 2, "Au 5d": 1, "the rest": 3}, "shares_of_the_lowest_empty_state_percent": {"C 2p": 80, "P 3p": 7, "H 1s": 1, "Cl 3p": 1, "Au 5d": 1, "the rest": 11}}, "ground_state": {"method": "r²SCAN+rVV10", "program": "our DFT code", "energy_above_hull_meV_per_atom": 232, "magnetic_order": "none"}, "notes_on_the_results": {"notes": ["What a shell has below the lowest energy that is counted, as in the 2s bands of N, O and F, is left out, so its count can be short. That limit may run through a band here, so the marks and centres of N 2p, H 1s and C 2p may depend on it.", "The remaining notes are on the crystal's structure and ground state.", "Its volume ends 6% smaller than in the measured structure from which it began. The calculation leaves out thermal and zero-point expansion."]}, "run_times": {"this_property": ["Our DFT code, r²SCAN+rVV10 single point with density of states (80 atoms, 3×3×3 k-mesh, 252-point k-mesh for the density of states): 8.8 min on 16 vCPUs (Intel Xeon)."]}}